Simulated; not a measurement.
{"formula": "V6RuGe", "space_group": "Pm-3", "property": "plasma frequency and Fermi velocity", "method": {"name": "r²SCAN", "program": "The DFT code and BoltzTraP2 26.3.1", "known_error": "In our tests on 28 metals, its plasma frequencies missed the measured ones by 13% in the median and were mostly too high, most of all in the magnets Fe and FeSn, at 1.7 and 2.6 times the measured."}, "notes": ["BoltzTraP2 interpolated the bands from 292 irreducible k-points. The sums over the Fermi surface are at 300 K, without spin–orbit coupling. The plasma frequency is Drude's, unscreened. All electrons are taken to have one mean free path λ, which isn't calculated. Correlations that make electrons heavier are left out."], "structure": {"cell": {"a": 4.738}, "sites": [["V", "6f", 0.2471, 0, 0.5], ["Ru", "1a", 0, 0, 0], ["Ge", "1b", 0.5, 0.5, 0.5]], "relaxed_in": "r²SCAN", "starting_structure": "a calculated one, made by putting other elements into a structure from the Materials Project or the Crystallography Open Database and relaxing it with the learned potential PET-OMat"}, "values": {"plasma_frequency_eV": 3.09, "rms_fermi_velocity_1e5_m_per_s": 2.51, "resistivity_times_mean_free_path_1e-16_ohm_m2": 14.6}, "ground_state": {"method": "r²SCAN", "program": "dft", "energy_above_hull_meV_per_atom": 31, "magnetic_order": "none"}, "notes_on_the_results": {"notes": ["On their own k-mesh, these sums have 0.77 states per eV and atom at the Fermi level."]}, "run_times": {"this_property": ["r²SCAN single point with band energies, 2 runs (8 atoms, 432 k-points): 9 s (bands at 48 k-points) and 12 s (bands at 121 k-points) on 4 vCPUs (AMD EPYC).", "r²SCAN single point with band energies, 3 runs (8 atoms, 432 k-points): from 8 s to 11 s (both of those: bands at 320 k-points) on 16 vCPUs (AMD EPYC), summing to 28 s.", "BoltzTraP2, band interpolation and Boltzmann transport, 3 runs (8 atoms, 5 bands): from 4 s (48 irreducible k-points) to 7 s (292 irreducible k-points) on 4 vCPUs (Intel Xeon), summing to 15 s.", "Together these used 9.9 vCPU-minutes."]}}